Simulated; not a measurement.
{"formula": "Cu2CoSnSe4", "space_group": "I-42m", "property": "lattice thermal conductivity", "of": {"temperature_K": 300}, "method": {"name": "the phonons' Boltzmann equation with three-phonon, four-phonon and isotope scattering but none by spins, and wave-like tunnelling between branches, on forces from r²SCAN", "program": "The DFT code, phono3py 4.13 and FourPhonon 1.3, with our own scripts for the force constants", "known_error": "In our test of r²SCAN near 300 K on 44 crystals that are bonded in three dimensions, it lay typically 13% above single crystals' measured values and 50% above polycrystals', and one in ten was off by a factor of 2. None of those was a metal or a magnet, or held hydrogen."}, "notes": ["The conductivity is a mean over directions, for the perfect lattice as it is at 0 K, whether or not that survives to this temperature.", "The strongest bonds set the cubic forces' share, which says little of a loosely held atom.", "The carriers' medians are weighted by the heat that each mode carries, and that of the free path needn't be the product of the other two. These medians follow whichever modes still carry the heat, so more scattering can raise them.", "Branches are counted from the lowest at each wavevector.", "The phonons' mesh has 1,210 wavevectors, and a listed mode's share of the heat is that of all its equivalent wavevectors together. The modes nearest Γ also stand for the longer waves that the mesh misses, so their shares, and those of the lowest frequencies, depend on the mesh.", "Tunnelling between branches is in the conductivity, and is left out of the shares of the heat and of the medians.", "The grains' walls are taken to scatter every phonon. The values by axis within one grain have the bulk crystal's tunnelling.", "The heat capacity and the diffusivity too are the vibrations' alone.", "Wavevectors q are in the reciprocal axes of the conventional cell.", "The values leave out spin–orbit coupling.", "The remaining notes are on the crystal's structure and ground state.", "r²SCAN can choose the wrong magnetic order, or give one to a crystal that really has none."], "caution": "Some of these results are doubtful; see the notes after them.", "structure": {"cell": {"a": 5.667, "c": 11.283}, "sites": [["Cu", "4d", 0, 0.5, 0.25], ["Co", "2a", 0, 0, 0], ["Sn", "2b", 0, 0, 0.5], ["Se", "8i", 0.2359, 0.2359, 0.1328]], "relaxed_in": "r²SCAN", "starting_structure": "a measured one from the Crystallography Open Database"}, "values": {"conductivity_W_per_m_K": 7.5, "conductivity_by_axis_W_per_m_K": {"a": 7.8, "b": 7.8, "c": 6.8}, "isotopically_pure_conductivity_W_per_m_K": 7.6, "conductivity_in_100_nm_grains_W_per_m_K": 3.3, "conductivity_by_axis_within_one_100_nm_grain_W_per_m_K": {"a": 3.6, "b": 3.6, "c": 2.7}, "frequency_below_which_heat_is_carried_in_100_nm_grains_cm-1": {"50%": 49, "90%": 96}, "percent_of_heat_by_the_lowest_three_branches_in_100_nm_grains": 64, "lattice_thermal_diffusivity_mm2_per_s": 4.3, "isochoric_heat_capacity_MJ_per_m3_K": 1.74, "heat_carriers": {"median_free_path_nm": 170, "median_speed_km_per_s": 2.2, "median_lifetime_ps": 61, "percent_of_heat_capacity_that_carries_half_the_heat": 0.53}, "frequency_below_which_heat_is_carried_cm-1": {"50%": 32, "90%": 75}, "percent_of_heat_by_frequency_cm-1": {"0 to 20": 24, "20 to 30": 23, "30 to 40": 16, "40 to 50": 12, "50 to 60": 8, "60 to 70": 5, "70 to 80": 4, "80 to 90": 2, "90 to 100": 2, "over 100": 4}, "percent_of_heat_by_branch": {"1": 33, "2": 26, "3": 24, "4": 2, "5": 3, "6": 3, "7 to 24": 10}, "modes_that_carry_the_most_heat": [{"branch": 3, "at": "q = (1/11, 0, 0)", "equivalent_wavevectors": 4, "frequency_cm-1": 21, "speed_km_per_s": 3.9, "lifetime_ps": 230, "percent_of_heat": 6.1}, {"branch": 1, "at": "q = (1/11, 0, 1/5)", "equivalent_wavevectors": 8, "frequency_cm-1": 13, "speed_km_per_s": 1.7, "lifetime_ps": 420, "percent_of_heat": 3.9}, {"branch": 2, "at": "q = (1/11, 0, 1/5)", "equivalent_wavevectors": 8, "frequency_cm-1": 20, "speed_km_per_s": 2.4, "lifetime_ps": 180, "percent_of_heat": 3.5}, {"branch": 3, "at": "q = (1/11, 0, 1/5)", "equivalent_wavevectors": 8, "frequency_cm-1": 34, "speed_km_per_s": 4.0, "lifetime_ps": 62, "percent_of_heat": 3.4}, {"branch": 1, "at": "q = (1/11, 0, 0)", "equivalent_wavevectors": 4, "frequency_cm-1": 13, "speed_km_per_s": 2.4, "lifetime_ps": 280, "percent_of_heat": 3.0}, {"branch": 2, "at": "q = (1/11, 0, 0)", "equivalent_wavevectors": 4, "frequency_cm-1": 14, "speed_km_per_s": 2.5, "lifetime_ps": 240, "percent_of_heat": 2.8}, {"branch": 2, "at": "q = (1/11, 1/11, 1/5)", "equivalent_wavevectors": 8, "frequency_cm-1": 19, "speed_km_per_s": 1.9, "lifetime_ps": 260, "percent_of_heat": 2.7}, {"branch": 3, "at": "q = (0, 0, 1/5)", "equivalent_wavevectors": 2, "frequency_cm-1": 23, "speed_km_per_s": 3.8, "lifetime_ps": 180, "percent_of_heat": 2.7}], "heat_capacity_weighted_anharmonic_linewidth_percent_of_frequency": 1.9, "cubic_forces_at_classical_thermal_displacements_percent_of_harmonic": 22, "four_phonon_percent_of_heat_carrying_phonons_scattering": 15, "tunnelling_percent_of_conductivity": 2}, "measured": ["Measured: thermal conductivity 1.6 W/(m K) (polycrystal, 97% dense, 298 K, laser flash with Dulong-Petit heat capacity)."], "ground_state": {"method": "r²SCAN", "program": "dft", "energy_above_hull_meV_per_atom": 0, "magnetic_order": "antiferromagnetic"}, "notes_on_the_results": {"notes": ["The force constants were fitted to the forces in 68 randomly displaced supercells, without the long-range forces of Born charges, which couldn't be calculated.", "The forces are those of the antiferromagnetic state that was calculated, at 0 K. Its spins then have less symmetry than the crystal, so the fit averages the force constants over their domains, and misses the harmonic forces by 1.0%. Heat that the spins carry is left out, and so is their scattering of phonons. That scattering would lower the lattice's part, above all where the spins are disordered. In our test at 300 K, MnF₂, MnO and MnTe, and NiO and Fe₂O₃ with a U, came out at 0.7 to 1.4 times their measured conductivities, but Cr₂O₃ at 3.4 times.", "The conductivity would be 18% higher without four-phonon scattering, and 1% lower in the relaxation-time approximation.", "Our own correction for the longest sound waves, which phono3py's mesh samples poorly, gives 15% of the conductivity.", "Tunnelling isn't calculated again for the mean values without four-phonon scattering, with one isotope of each element and in grains, but is held at 0.12 W/(m K).", "By the fitted force constants, the lowest optical mode at Γ is 65 cm⁻¹, moving the atoms mostly perpendicular to c, with 38% of its kinetic energy on Se, 34% on Cu and 21% on Sn; and the lowest mode of the waves that double the cell, at q = (1/2, 1/2, 0), is 47 cm⁻¹, moving the atoms mostly perpendicular to c, with 53% of its kinetic energy on Cu and 47% on Se.", "A separate calculation of its harmonic spectrum, by frozen waves, found no imaginary mode at its own wavevectors.", "The remaining notes are on the crystal's structure and ground state.", "Without a U, the gap in r²SCAN of a compound with moments on an open d shell can be several times too narrow."]}, "run_times": {"this_property": ["Drawing of randomly displaced supercells: 1 s on 4 vCPUs (Intel Xeon).", "r²SCAN single point, 72 runs (spin-polarised): from 80 s (48 atoms, 16 k-points) to 6.6 min (80 atoms, 40 k-points) on 16 vCPUs, summing to 3.5 h.", "PBEsol+U single point, 4 runs (16 atoms, spin-polarised): from 15 s (24 k-points, light settings) to 24 s (30 k-points) on 4 vCPUs (AMD EPYC), summing to 78 s.", "PBEsol+U single point (16 atoms, 288 k-points, spin-polarised): 34 s on 16 vCPUs (AMD EPYC).", "PBEsol+U search for the lowest filling of the orbitals, 2 runs (16 atoms, spin-polarised, light settings): 19 s (12 k-points) and 66 s (15 k-points) on 4 vCPUs (AMD EPYC).", "PBEsol+U relaxation (16 atoms, 120 k-points, spin-polarised, 5 steps): 43 s on 16 vCPUs (AMD EPYC).", "PBEsol+U single point with band energies, 2 runs (16 atoms, 288 k-points, spin-polarised): 51 s (bands at 21 k-points) and 1.7 min (bands at 184 k-points) on 16 vCPUs (AMD EPYC).", "phono3py and FourPhonon, phonon Boltzmann transport with three-phonon scattering and randomly sampled four-phonon processes, after a fit of force constants to given forces (8 atoms, 1,210 three-phonon q-points): 2.9 min on 16 vCPUs (Intel Xeon).", "Together these used 58 vCPU-hours."]}}